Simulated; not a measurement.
{"material": "amorphous Ta₀.₈Al₀.₂O₂.₃ on 4H-SiC", "family": "amorphous insulators on GaN and silicon carbide", "design": {"channel": "4H-SiC", "host": "Ta", "guest": "Al", "share": 0.2, "nitrogen": 0}, "what": "one cell of amorphous Ta₀.₈Al₀.₂O₂.₃", "formula": "Al6Ta24O69", "method": "Quenched from the melt with the learned potential PET-MAD, which also gave the vibrations, and relaxed with its cell in r²SCAN (our DFT code). The gap with vibrations is from one snapshot, so its difference from the gap at rest is noisy. A gap is at Γ. It passes over one filled level for every 20 anions, and up to as many empty ones that are spread over fewer than ten atoms. The optical permittivity is from r²SCAN in VASP.", "check_against_measurements": {"summary": "Barriers for holes were compared with 18 photoemission values from three groups, mostly of simple oxides on GaN. A change of insulator within one group's values was 0.63 eV off, against 1.03 eV for predicting no change, but among the metal oxides alone it was hardly better than predicting no change. Barriers for electrons failed the same check (1.6 eV off, no better than no change), and oxynitrides, the interface's own dipole and the other properties are unchecked.", "properties": {"barrier for holes": {"bar": "missed, with an error in a change of 0.63 eV, where 0.5 was allowed and predicting no change gives 1.03", "least_change_taken_as_resolved": "0.65 eV"}}, "failed": {"barrier for electrons": "an error in a change of 1.63 eV, against a bar of 0.50 and 1.60 for predicting no change"}}, "known_limit": "Against 12 measured cases on GaN and SiC, ten of this method's conduction edges were within about 0.8 eV, as often high as low. MgO's was about 3 eV too low, and that of an oxide of Al and Ti 1.5 eV too high. So a change in the barrier for electrons between insulators was no better than predicting none.", "caveats": ["By our own rule, a cell is partly crystallised if its cations' strongest Bragg peak is over half a perfect crystal's. Glassy ones have 0.15 to 0.4 of it, and some lie between.", "The hybrid's gaps of these glasses can miss those of real films by about 2 eV either way. Silica's is 9.9 eV against a measured 8.9 (Afanas'ev and Stesmans, 2000), and MgO's barriers on GaN are 2.3 eV for holes and 0.1 for electrons, against a measured 1.2 and 2.8 (Supardan and colleagues, 2019)."], "quench_ps": 14.1, "partly_crystallised": false, "density_g_cm3": 6.242, "optical_permittivity_zz": 3.685, "gap_ev": {"r2scan": 4.194, "hse06": 5.278, "dielectric_dependent_pbe0": 6.249, "dielectric_dependent_pbe0_with_vibrations": 5.93}, "cations": {"Al": {"anions_around": 4.167, "median_bond_angstrom": 1.774}, "Ta": {"anions_around": 5.417, "median_bond_angstrom": 1.955}}, "largest_force_left_ev_angstrom": 0.035, "structure_from_learned_potential": {"lattice_angstrom": [[11.423, 0.0, 0.0], [0.0, 11.423, 0.0], [0.0, 0.0, 11.423]], "sites_fractional": [["Al", 0.0725, 0.3968, 0.9404], ["O", 0.9925, 0.1476, 0.518], ["O", 0.9697, 0.9209, 0.3819], ["O", 0.2146, 0.3847, 0.8827], ["Ta", 0.2828, 0.7591, 0.2586], ["Ta", 0.5606, 0.6983, 0.8845], ["Ta", 0.3505, 0.3279, 0.4915], ["Ta", 0.1813, 0.5941, 0.4928], ["O", 0.0182, 0.5348, 0.8964], ["O", 0.6117, 0.0645, 0.8476], ["O", 0.3576, 0.2763, 0.3139], ["Ta", 0.3391, 0.2892, 0.8393], ["O", 0.5212, 0.0559, 0.6308], ["O", 0.6311, 0.8197, 0.9637], ["O", 0.3101, 0.115, 0.1945], ["Ta", 0.6779, 0.3174, 0.5408], ["Ta", 0.6439, 0.1182, 0.995], ["O", 0.1902, 0.8317, 0.7769], ["Al", 0.9625, 0.7518, 0.6431], ["O", 0.3105, 0.4795, 0.4522], ["O", 0.9464, 0.7684, 0.7973], ["O", 0.8913, 0.3273, 0.6099], ["O", 0.9721, 0.906, 0.6203], ["O", 0.26, 0.7253, 0.4191], ["O", 0.4022, 0.4096, 0.1247], ["Al", 0.2644, 0.1462, 0.3451], ["O", 0.1364, 0.8235, 0.2323], ["O", 0.1812, 0.2607, 0.4462], ["Ta", 0.7607, 0.8477, 0.0827], ["Ta", 0.6735, 0.0805, 0.6804], ["Al", 0.3667, 0.0015, 0.1017], ["O", 0.8395, 0.9281, 0.9294], ["O", 0.4829, 0.3663, 0.8438], ["O", 0.0328, 0.3766, 0.1024], ["Ta", 0.3514, 0.0465, 0.6254], ["Ta", 0.8978, 0.9541, 0.7862], ["O", 0.1145, 0.9921, 0.0748], ["Ta", 0.4416, 0.5633, 0.163], ["O", 0.8414, 0.5167, 0.2432], ["O", 0.5988, 0.7222, 0.7164], ["Ta", 0.4286, 0.243, 0.1507], ["O", 0.5929, 0.5353, 0.2543], ["O", 0.2833, 0.6214, 0.6342], ["O", 0.0747, 0.6885, 0.5699], ["O", 0.712, 0.1522, 0.5304], ["O", 0.7518, 0.2364, 0.9298], ["Ta", 0.7018, 0.3894, 0.2303], ["O", 0.1567, 0.0329, 0.3593], ["O", 0.0907, 0.5689, 0.3443], ["O", 0.3464, 0.2281, 0.9922], ["O", 0.493, 0.6367, 0.0338], ["O", 0.7499, 0.9347, 0.6904], ["Ta", 0.9988, 0.512, 0.2211], ["O", 0.7186, 0.0118, 0.096], ["O", 0.6352, 0.6927, 0.453], ["Ta", 0.1589, 0.93, 0.9317], ["Ta", 0.3143, 0.759, 0.7132], ["O", 0.325, 0.1304, 0.7636], ["O", 0.0197, 0.6226, 0.1095], ["O", 0.6192, 0.5498, 0.8678], ["O", 0.3253, 0.3249, 0.6511], ["O", 0.3537, 0.1307, 0.4818], ["O", 0.3663, 0.8823, 0.1945], ["O", 0.1943, 0.9977, 0.5895], ["O", 0.5739, 0.2858, 0.2353], ["O", 0.8273, 0.7057, 0.0059], ["Ta", 0.0538, 0.0001, 0.4995], ["O", 0.9922, 0.1206, 0.2145], ["Ta", 0.6444, 0.3872, 0.9175], ["Al", 0.6069, 0.6857, 0.3041], ["O", 0.3162, 0.9617, 0.9613], ["Ta", 0.6814, 0.6427, 0.5983], ["O", 0.4006, 0.7229, 0.8461], ["Ta", 0.8588, 0.2881, 0.7743], ["O", 0.4536, 0.6921, 0.2825], ["O", 0.4998, 0.0817, 0.093], ["O", 0.5623, 0.2649, 0.0192], ["Ta", 0.0327, 0.9605, 0.226], ["O", 0.6771, 0.4457, 0.0644], ["O", 0.0509, 0.0108, 0.8331], ["Ta", 0.0249, 0.315, 0.4854], ["O", 0.2821, 0.6198, 0.1666], ["O", 0.8359, 0.678, 0.6033], ["O", 0.0905, 0.4485, 0.5461], ["O", 0.7408, 0.3674, 0.3975], ["O", 0.6708, 0.4816, 0.6045], ["O", 0.9083, 0.8793, 0.1555], ["O", 0.1077, 0.7802, 0.9775], ["Al", 0.958, 0.2621, 0.1897], ["O", 0.9955, 0.2918, 0.8592], ["O", 0.9886, 0.3448, 0.326], ["Ta", 0.978, 0.6812, 0.9494], ["O", 0.7902, 0.4245, 0.832], ["O", 0.8101, 0.2826, 0.1721], ["O", 0.8485, 0.1158, 0.7529], ["O", 0.3865, 0.8783, 0.6295], ["O", 0.6787, 0.2616, 0.7126], ["O", 0.52, 0.3202, 0.5033], ["O", 0.6844, 0.7761, 0.2084]]}, "structure_after_r2scan": {"lattice_angstrom": [[11.638, -0.163, 0.085], [-0.163, 11.578, 0.027], [0.085, 0.027, 11.075]], "sites_fractional": [["Al", 0.0738, 0.4032, 0.9437], ["O", 0.0085, 0.1437, 0.5336], ["O", 0.9779, 0.9191, 0.3866], ["O", 0.2144, 0.3885, 0.8863], ["Ta", 0.2799, 0.7607, 0.2546], ["Ta", 0.5607, 0.6937, 0.8838], ["Ta", 0.3412, 0.3365, 0.483], ["Ta", 0.1808, 0.592, 0.5002], ["O", 0.0205, 0.5379, 0.8991], ["O", 0.6221, 0.0585, 0.8515], ["O", 0.3592, 0.2775, 0.3081], ["Ta", 0.3354, 0.2986, 0.831], ["O", 0.5243, 0.057, 0.635], ["O", 0.6397, 0.8103, 0.9596], ["O", 0.3152, 0.1115, 0.1918], ["Ta", 0.6598, 0.3193, 0.5413], ["Ta", 0.6479, 0.1208, 0.9988], ["O", 0.1946, 0.8271, 0.7786], ["Al", 0.96, 0.7462, 0.6461], ["O", 0.3122, 0.4862, 0.44], ["O", 0.9444, 0.7693, 0.8024], ["O", 0.9043, 0.3231, 0.6153], ["O", 0.9751, 0.8981, 0.6209], ["O", 0.2521, 0.7255, 0.4201], ["O", 0.4009, 0.4084, 0.1223], ["Al", 0.2673, 0.1469, 0.3425], ["O", 0.1415, 0.8316, 0.2296], ["O", 0.1858, 0.2596, 0.4393], ["Ta", 0.7617, 0.8489, 0.0846], ["Ta", 0.6775, 0.0804, 0.6784], ["Al", 0.3697, 0.0001, 0.0981], ["O", 0.8395, 0.9281, 0.9285], ["O", 0.4772, 0.3759, 0.8321], ["O", 0.0313, 0.3791, 0.1086], ["Ta", 0.3583, 0.0463, 0.6237], ["Ta", 0.8978, 0.9565, 0.7806], ["O", 0.1155, 0.0011, 0.0713], ["Ta", 0.433, 0.5599, 0.167], ["O", 0.8386, 0.5151, 0.2454], ["O", 0.5882, 0.721, 0.7089], ["Ta", 0.4283, 0.2437, 0.1406], ["O", 0.586, 0.5327, 0.251], ["O", 0.2859, 0.6228, 0.6374], ["O", 0.0706, 0.6747, 0.5812], ["O", 0.7088, 0.1602, 0.5278], ["O", 0.7568, 0.2378, 0.9341], ["Ta", 0.7004, 0.3931, 0.2228], ["O", 0.1573, 0.0373, 0.3568], ["O", 0.0873, 0.5636, 0.3523], ["O", 0.3438, 0.2299, 0.9877], ["O", 0.4957, 0.6263, 0.0335], ["O", 0.7538, 0.939, 0.6802], ["Ta", 0.9944, 0.5098, 0.227], ["O", 0.7143, 0.0085, 0.0992], ["O", 0.6374, 0.6817, 0.4527], ["Ta", 0.1574, 0.9335, 0.9262], ["Ta", 0.3203, 0.76, 0.7172], ["O", 0.3272, 0.1376, 0.7584], ["O", 0.0217, 0.623, 0.1172], ["O", 0.6253, 0.5507, 0.8568], ["O", 0.3127, 0.3329, 0.6486], ["O", 0.3548, 0.1285, 0.4783], ["O", 0.3719, 0.8805, 0.1919], ["O", 0.202, 0.9889, 0.5915], ["O", 0.5749, 0.2859, 0.2223], ["O", 0.8331, 0.7073, 0.0165], ["Ta", 0.0646, 0.9989, 0.5049], ["O", 0.9884, 0.1215, 0.2169], ["Ta", 0.6429, 0.3867, 0.9012], ["Al", 0.5994, 0.6807, 0.3028], ["O", 0.3133, 0.963, 0.9564], ["Ta", 0.6798, 0.6362, 0.6022], ["O", 0.4035, 0.7288, 0.8548], ["Ta", 0.862, 0.2865, 0.7829], ["O", 0.4484, 0.6886, 0.287], ["O", 0.4999, 0.0835, 0.0886], ["O", 0.5589, 0.2636, 0.9996], ["Ta", 0.0336, 0.9647, 0.2254], ["O", 0.6799, 0.4411, 0.0537], ["O", 0.0513, 0.0105, 0.8247], ["Ta", 0.0305, 0.3099, 0.4954], ["O", 0.2797, 0.623, 0.1613], ["O", 0.8313, 0.6775, 0.6093], ["O", 0.1051, 0.4395, 0.5549], ["O", 0.727, 0.3711, 0.3981], ["O", 0.6651, 0.4759, 0.6108], ["O", 0.9066, 0.8857, 0.1593], ["O", 0.1008, 0.7891, 0.9839], ["Al", 0.953, 0.2613, 0.1968], ["O", 0.996, 0.2951, 0.8676], ["O", 0.9827, 0.3415, 0.3368], ["Ta", 0.979, 0.6823, 0.9539], ["O", 0.7939, 0.4246, 0.8253], ["O", 0.809, 0.2849, 0.1765], ["O", 0.8481, 0.1166, 0.7537], ["O", 0.39, 0.8795, 0.6287], ["O", 0.6767, 0.2623, 0.7192], ["O", 0.5067, 0.3197, 0.5042], ["O", 0.6801, 0.7751, 0.2101]]}, "run_times": ["r²SCAN and HSE06 on the channel's crystal in our DFT code (8 atoms): 8 s on 16 vCPUs (Intel Xeon).", "melt, quench and vibrations of the glass with PET-MAD, 6 runs (99 atoms): 953 to 1,958 s each on 4 vCPUs (AMD EPYC, Intel Xeon).", "r²SCAN relaxation of the glass in our DFT code, 6 runs (99 atoms): 158 to 726 s each on 16 vCPUs (AMD EPYC, Intel Xeon).", "levels of the glass in our DFT code, once with HSE06 and twice with dielectric-dependent PBE0, 6 runs (99 atoms): 234 to 569 s each on 16 vCPUs (AMD EPYC, Intel Xeon).", "melt and quench of the insulator on the channel with PET-MAD, 10 runs (279 atoms): 725 to 3,157 s each on 16 vCPUs (AMD EPYC, Intel Xeon).", "r²SCAN relaxation of the stack in our DFT code, 10 runs (375 atoms): 165 to 939 s each on 16 vCPUs (AMD EPYC, Intel Xeon)."]}